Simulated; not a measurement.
{"formula": "C4H5N2O3P", "space_group": "P2_1/c", "property": "Bader charges", "method": {"name": "r²SCAN+rVV10, with Bader's analysis of the density", "program": "our DFT code", "known_error": "In our tests on over 100 crystals, our DFT code's and VASP's mean charges of an element differed by 0.01 e in the median, and by about 0.3 e at most, in perchlorates, where our DFT code's match a calculation with all the electrons."}, "notes": ["Sites are numbered by element in the order of the structure's list, and are given only where an element's atoms differ by 0.05 e or more.", "A Bader charge is not an oxidation state: in a salt it's usually smaller, and in an alloy it also counts how the atoms share the space.", "Our own script averages the atoms' charges, and gives any maximum of the density on a bond between two like atoms of a non-metal or metalloid to those atoms.", "The remaining notes are on the crystal's structure and ground state.", "In a crystal of molecules, the gap in r²SCAN+rVV10 was typically 35 to 45% narrower than by G₀W₀ in our tests."], "values": {"mean_charges_e": {"C": 0.4, "H": 0.35, "P": 3.7, "O": -1.49, "N": -1.28}, "charges_of_unlike_sites_e": {"C1": 0.53, "C2": -0.07, "C3": 0.59, "C4": 0.54, "H1": 0.15, "H2": 0.64, "H3": 0.13, "H4": 0.68, "H5": 0.15, "O1": -1.48, "O2": -1.47, "O3": -1.53, "N1": -1.24, "N2": -1.32}, "mean_basin_volumes_Å3": {"C": 9.8, "H": 3.9, "P": 3.4, "O": 18.5, "N": 15.4}}, "structure": {"cell": {"a": 7.648, "b": 11.237, "c": 7.143, "beta": 90.06}, "sites": [["C", "4e", -0.0028, 0.1884, 0.2844], ["C", "4e", 0.0493, 0.6927, 0.7359], ["C", "4e", 0.2264, 0.1353, 0.846], ["C", "4e", 0.2731, 0.2459, 0.3727], ["H", "4e", 0.0928, 0.6157, 0.241], ["H", "4e", 0.2123, 0.037, 0.3903], ["H", "4e", 0.3207, 0.0649, 0.8692], ["H", "4e", 0.3545, 0.6515, 0.5038], ["H", "4e", 0.4024, 0.2203, 0.4201], ["P", "4e", 0.271, 0.6482, 0.7933], ["O", "4e", 0.2602, 0.5471, 0.9382], ["O", "4e", 0.3443, 0.591, 0.6101], ["O", "4e", 0.3716, 0.7459, 0.3578], ["N", "4e", 0.0656, 0.1045, 0.7947], ["N", "4e", 0.1582, 0.1591, 0.3416]], "relaxed_in": "r²SCAN+rVV10", "starting_structure": "a measured one from the Crystallography Open Database"}, "ground_state": {"method": "r²SCAN+rVV10", "program": "our DFT code", "energy_above_hull_meV_per_atom": 256, "magnetic_order": "none"}, "notes_on_the_results": {"notes": ["The basins leave out 3% of the cell, where the density is under 0.001 electrons per bohr³.", "The remaining notes are on the crystal's structure and ground state.", "Its volume ends 6% smaller than in the measured structure from which it began. The calculation leaves out thermal and zero-point expansion."]}, "run_times": {"this_property": ["Our DFT code, r²SCAN+rVV10 single point with Bader charges (60 atoms, 72 k-points): 25 s on 16 vCPUs (AMD EPYC)."]}}